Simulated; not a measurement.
{"formula": "Ta2TeO8", "space_group": "C2/m", "property": "band gap under pressure", "method": {"name": "r²SCAN, from cells of slightly less and more volume with the shape and atoms relaxed, at 0 K", "program": "dft", "known_error": "In our tests of r²SCAN on nine mostly stiff crystals without moments, the gap's dE/d ln V was on average 1.0 eV from the measured one and its dE/dP 7 meV per GPa, though a soft crystal's error per GPa can be many times that."}, "notes": ["The slopes leave out spin–orbit coupling, which can change them.", "The remaining notes are on the crystal's structure and ground state.", "In a wide-gap oxide of Ti, V, Nb, Ta, Mo or W, the gap in r²SCAN is typically 0 to 15% below the measured edge of absorption, by our tests."], "caution": "Some of these results are doubtful; see the notes after them.", "values": {"gap_slope_with_pressure_meV_per_GPa": 53.0, "gap_slope_with_log_volume_eV": -0.94, "least_direct_gap_slope_with_log_volume_eV": 0.78, "hydrostatic_bulk_modulus_GPa": 17.7}, "structure": {"cell": {"a": 9.013, "b": 5.948, "c": 6.059, "beta": 98.52}, "sites": [["Ta", "4i", 0.3807, 0, 0.2969], ["Te", "2a", 0, 0, 0], ["O", "4i", 0.1634, 0, 0.2338], ["O", "4i", 0.3911, 0, 0.6044], ["O", "8j", 0.0985, 0.2249, 0.8501]], "relaxed_in": "r²SCAN", "starting_structure": "a calculated one from the Alexandria database"}, "ground_state": {"method": "r²SCAN", "program": "dft", "energy_above_hull_meV_per_atom": 89, "band_gap_eV": 3.31, "band_gap_with_spin_orbit_eV": 3.31, "magnetic_order": "none"}, "notes_on_the_results": {"notes": ["With 2% less and more volume (steps of 0.02 in ln V), and the shape and atoms relaxed, the pressure changes by +0.33 and −0.38 GPa, which is a bulk modulus of 17.7 GPa. Each 1% of volume changes a by 0.14%, b by −0.14% and c by 1.11%, and the angles too.", "The r²SCAN gap changes by +16 meV when squeezed and by −22 meV when stretched, so dE/d ln V is −0.94 eV and dE/dP is 53.0 meV per GPa.", "The least direct gap changes by −16 meV when squeezed and by +15 meV when stretched, so its dE/d ln V is 0.78 eV and its dE/dP is −44.2 meV per GPa.", "Its elastic constants didn't settle whether the structure is mechanically stable, and these results are for it with its symmetry kept.", "A slope of under 1 eV in the volume is within the method's error, so even its sign is unsure."]}, "run_times": {"this_property": ["r²SCAN relaxation in a fixed cell, 9 runs (11 atoms, 245 k-points): from 8 s (2 steps) to 19 s (7 steps) on 16 vCPUs (AMD EPYC), summing to 2.0 min.", "r²SCAN single point with band energies, 3 runs (11 atoms, 60 k-points): from 10 s (bands at 44 k-points) to 13 s (bands at 80 k-points) on 4 vCPUs (AMD EPYC), summing to 36 s.", "Together these used 34 vCPU-minutes."]}}